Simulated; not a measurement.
{"formula": "ZrCuAs2", "space_group": "P4/nmm", "property": "electric field gradients and quadrupole couplings", "method": {"name": "r²SCAN", "program": "dft", "known_error": "In our tests on 74 crystals, 83 quadrupole couplings of various elements lay typically 10% from the measured ones, and within 25% four times in five, though small ones can be far off."}, "notes": ["The gradients are for atoms at rest. Vzz is the tensor's principal value of largest size. A coupling is the size of eQVzz/h, for the isotope's tabulated quadrupole moment Q (Stone, IAEA, INDC(NDS)-0833, 2021). A site's number counts its element's sites in the structure's order."], "caution": "Some of these results are doubtful; see the notes after them.", "values": {"sites": {"Zr": {"Vzz_1e21_V_per_m2": -0.13, "asymmetry": 0.0, "isotope": "91Zr", "quadrupole_coupling_size_MHz": 0.543, "highest_NQR_line_MHz": 0.163}, "Cu": {"Vzz_1e21_V_per_m2": 0.55, "asymmetry": 0.0, "Vzz_axis": "along c", "isotope": "63Cu", "quadrupole_coupling_size_MHz": 2.94, "highest_NQR_line_MHz": 1.47}, "As1": {"Vzz_1e21_V_per_m2": -17.6, "asymmetry": 0.0, "isotope": "75As", "quadrupole_coupling_size_MHz": 132, "highest_NQR_line_MHz": 66.1}, "As2": {"Vzz_1e21_V_per_m2": 4.86, "asymmetry": 0.0, "isotope": "75As", "quadrupole_coupling_size_MHz": 36.6, "highest_NQR_line_MHz": 18.3}}}, "structure": {"origin_choice": 2, "cell": {"a": 3.775, "c": 9.51}, "sites": [["Zr", "2c", 0.25, 0.25, 0.2779], ["Cu", "2a", 0.75, 0.25, 0], ["As", "2b", 0.75, 0.25, 0.5], ["As", "2c", 0.25, 0.25, 0.8258]], "relaxed_in": "r²SCAN", "starting_structure": "a calculated one from the Alexandria database"}, "ground_state": {"method": "r²SCAN", "program": "dft", "energy_above_hull_meV_per_atom": 44, "magnetic_order": "none"}, "notes_on_the_results": {"notes": ["At Cu, a coarser mesh of k-points changes the gradient by 16%.", "By Löwdin's projections, Cu's d orbitals hold 9.76 electrons, and dxy + dx²−y² − (dxz + dyz)/2 − dz² is +0.02, with z along the axis of Vzz. These counts move charge from anions to cations, so they compare only between sites with like neighbours, and to about 0.03 electron. A positive imbalance makes Vzz more positive, but uneven p orbitals, which aren't counted, often outweigh it.", "At Zr, As1 and As2, a coarser mesh of k-points may change the gradient by up to a quarter, or by 0.04 × 10²¹ V/m² where it is small."]}, "run_times": {"this_property": ["r²SCAN single point with electric field gradients (8 atoms, 2,700 k-points): 14 s on 16 vCPUs (AMD EPYC).", "r²SCAN single point with electric field gradients (8 atoms, 1,352 k-points): 33 s on 4 vCPUs (AMD EPYC).", "r²SCAN single point (8 atoms, 648 k-points): 31 s on 4 vCPUs (AMD EPYC).", "Together these used 8.0 vCPU-minutes."]}}